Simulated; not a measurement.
{"formula": "Cs3PmNb2O8", "space_group": "P-3m1", "property": "refractive index and optical absorption", "method": {"name": "r²SCAN by independent particles, moved to HSE06's gap, without excitons, local fields, phonons or spin–orbit coupling", "program": "our DFT code", "known_error": "We have no test with 4f electrons held in the core, and in our tests on 54 other crystals with direct gaps over 1.2 eV, it missed the refractive index measured below the gap by 3% on average."}, "notes": ["The 4f electrons of Pm are held in the core, so every transition from or to them is missing, and the real crystal can absorb light below these onsets.", "The onsets share the error of HSE06's gap. In our tests on 35 oxides of early transition metals to which it gave over 4 eV, HSE06's gap was always wider than the measured one, mostly an edge of absorption, by 1.0 eV on average.", "The remaining notes are on the crystal's structure and ground state.", "Pm is calculated as trivalent, with its 4f electrons held in the core, so their moment and levels are left out. Its PAW file is pslibrary's, regenerated with an added f projector that was set by agreement with VASP.", "The gap in r²SCAN is usually too narrow, but the 4f levels that are left out, above all Pr's and Tb's, can really lie inside a wide gap, and make the real one narrower still."], "values": {"refractive_index_at_long_wavelengths": 1.8, "electronic_permittivity": 3.24, "refractive_index_at_589_nm": 1.83, "refractive_index_at_589_nm_by_polarisation": {"across c": 1.82, "along c": 1.85}, "birefringence_at_long_wavelengths": 0.033, "birefringence_at_589_nm": 0.035, "abbe_number": 40, "onset_of_direct_absorption_at_1_per_μm_eV": 5.96, "onset_above_band_gap_eV": 0.1, "onset_of_direct_absorption_at_10_per_μm_eV": 6.38, "direct_absorption_at_589_nm_per_μm": 0, "efficiency_of_an_ideal_solar_cell_0.5_μm_thick_by_direct_absorption_percent": 0.0}, "structure": {"cell": {"a": 6.395, "c": 8.368}, "sites": [["Cs", "1a", 0, 0, 0], ["Cs", "2d", "1/3", "2/3", 0.291], ["Pm", "1b", 0, 0, 0.5], ["Nb", "2d", "1/3", "2/3", 0.7375], ["O", "2d", "1/3", "2/3", 0.9516], ["O", "6i", 0.1734, 0.8266, 0.664]], "relaxed_in": "r²SCAN", "starting_structure": "a calculated one from the Alexandria database"}, "ground_state": {"method": "r²SCAN", "program": "our DFT code", "energy_above_hull_meV_per_atom": 11, "magnetic_order_without_4f_moments": "none"}, "notes_on_the_results": {"notes": ["Every transition is moved up by 1.03 eV, which makes the least direct gap 5.95 eV, as in HSE06. The band gap in HSE06 is 5.86 eV, and without phonons nothing is absorbed between the two.", "The transition across r²SCAN's least direct gap, at Γ, is weak: its Kane energy 2|p|²/m is 0.76 eV, as a mean over polarisations (0.26 across c and 1.7 along c). Several states lie at each end, and the Kane energy is summed over those at one end. The first transition at that point whose mean Kane energy is 1 eV or more lies 0.42 eV higher.", "The polarisations' onsets lie close together: their spread, from where one reaches 1 per μm to where all do, is 0.08 eV.", "Up to 13 eV, the mean ε₂, smoothed by 0.1 eV, has peaks of 4.4 at 7.1 eV, 4.3 at 8.6 eV, 4.5 at 9.5 eV and 2.3 at 11.9 eV."]}, "run_times": {"this_property": ["Our DFT code, HSE06 single point with band energies (14 atoms, 18 k-points, bands at 2 k-points): 32 s on 16 vCPUs (AMD EPYC).", "Our DFT code, r²SCAN single point with independent-particle optics (14 atoms, 72 k-points, 128 bands, k·p interpolation between the k-points): 56 s on 4 vCPUs (Intel Xeon).", "Our DFT code, r²SCAN single point with independent-particle optics (14 atoms, 72 k-points, 1 k-point for the optics, 48 empty bands): 23 s on 4 vCPUs (Intel Xeon).", "Together these used 14 vCPU-minutes."]}}